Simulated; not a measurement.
{"material": "amorphous Ge₄₃As₉Te₂₅Se₂₃", "family": "infrared chalcogenide glasses", "design": {"base": "Ge", "second": "As", "second_percent": 9, "third": "Se", "third_percent": 23, "fourth": "Te", "fourth_percent": 25}, "nominal_atomic_percent": {"As": 9.0, "Ge": 43.0, "Se": 23.0, "Te": 25.0}, "method": "One cell of this glass, which learned potentials quenched from the melt and DFT then relaxed. One cell's values scatter about the glass's. The melts were cooled under a load, which was chosen to bring six trial glasses near their measured densities. So fast a quench leaves more disorder than a real glass has, and the composition may really crystallise or unmix. VASP then calculated the cells in r²SCAN+rVV10 at one k-point, without spin. A cell counts as relaxed if no force is over 0.15 eV/Å. A learned potential proposes how the ions follow a strain or a field, and directions in which it slides are pinned. That can leave one cell's modulus a fifth too high. The moduli are Voigt's averages, an upper bound. Neighbours are counted within 0.4 Å of the sum of their covalent radii but not across four-membered rings, and their means are over the atoms. The mean bond length averages each kind of bond's median. The formation energy is from the elements' crystals and molecules, whose runs had their own cutoff and k-meshes, with no correction. The electrons' responses are plain r²SCAN's. The spectrum is of independent electrons on a finer mesh, with the empty bands raised by HSE06's shift. Tauc's line is fitted where α is 100,000 to 400,000 per cm. The index is at 1550 nm, from that spectrum alone. The index leaves out the defects' absorption, below the Tauc gap or under 0.25 eV in r²SCAN. A nearly gapless cell's index can be a fifth from the others'.", "check_against_measurements": {"summary": "Against measurements on chalcogenide films and glasses, this method's mean error, and its root-mean-square error in a change, were: density 3% low and 4% (32 cases, and 1 with no value); Young's modulus 14% low and 20% (32 cases); index 7% high and 11% (18 cases); dielectric constant κ 4% high and 24% (8 cases, and 2 with no value); Tauc gap 22% low and 29% (27 cases). Over amorphous materials of all sorts, they were 1% high and 2% for 50 bond lengths, and 1% high and 13% for 53 coordination numbers. Between like materials the Tauc gap did no better than predicting no change. There were too few cases to judge dielectric constant κ. No formation energy or thermal conductivity was compared.", "properties": {"density": {"bar": "met", "least_change_taken_as_resolved": "10%"}, "Young's modulus": {"bar": "missed, with an error in a change of 20%, against a bar of 13% and 44% for predicting no change", "least_change_taken_as_resolved": "22%"}, "refractive index": {"bar": "missed, with an error in a change of 11%, against a bar of 3.5% and 22% for predicting no change", "least_change_taken_as_resolved": "13%"}, "mean bond length": {"bar": "missed, with an error in a change of 2.7% among films, against a bar of 2% and 22% for predicting no change", "least_change_taken_as_resolved": "4%"}, "mean coordination number": {"bar": "missed, with an error in a change of 13% (15% among films), against a bar of 10% and 69% for predicting no change", "least_change_taken_as_resolved": "17%"}}, "failed": {"Tauc gap, between like materials": "an error in a change of 29%, against a bar of 9% and 24% for predicting no change"}}, "atoms_in_the_cell": {"As": 8, "Ge": 43, "Se": 23, "Te": 25}, "density_g_per_cm3": 5.115, "youngs_modulus_gpa": 26.171, "mean_coordination": 2.949, "mean_bond_length_angstrom": 2.602, "formation_energy_ev_per_atom": -0.013, "static_dielectric_constant": 27.427, "refractive_index": 4.462, "tauc_gap_ev": 0.504, "bulk_modulus_gpa": 18.614, "shear_modulus_gpa": 10.339, "electronic_dielectric_constant": 15.107, "hse06_gap_between_levels_at_gamma_ev": 0.764, "failures": [], "structure_from_the_learned_potential": {"cubic_cell_side_angstrom": 14.116, "positions_angstrom": {"As": [[8.404, 7.911, 13.891], [13.99, 8.583, 2.532], [3.345, 13.653, 2.89], [7.337, 6.888, 1.808], [6.924, 7.05, 12.106], [8.794, 7.147, 10.384], [11.39, 6.651, 1.315], [9.924, 5.88, 13.585]], "Ge": [[11.728, 4.345, 1.952], [7.061, 0.211, 10.039], [6.556, 2.626, 8.861], [5.949, 0.064, 6.64], [4.429, 2.352, 0.206], [6.976, 10.903, 10.767], [3.202, 7.09, 8.073], [10.473, 3.781, 8.379], [7.228, 12.146, 13.148], [12.611, 12.335, 1.298], [3.408, 7.873, 1.086], [3.489, 3.475, 5.596], [2.842, 6.848, 11.74], [11.951, 9.88, 1.657], [7.134, 3.889, 4.881], [7.267, 9.891, 6.027], [3.188, 11.509, 4.071], [7.476, 7.358, 8.321], [2.535, 3.001, 10.4], [9.559, 7.249, 2.828], [0.196, 1.552, 2.658], [11.908, 9.529, 13.188], [1.817, 10.76, 13.351], [6.28, 5.086, 8.077], [13.415, 12.548, 6.836], [5.232, 10.469, 3.188], [0.405, 4.622, 9.043], [10.535, 1.257, 0.601], [10.562, 12.951, 10.33], [6.838, 12.406, 3.218], [13.875, 9.65, 9.94], [7.621, 0.984, 0.386], [3.756, 13.55, 12.248], [2.965, 4.354, 0.47], [12.694, 9.003, 6.157], [13.7, 1.776, 12.569], [11.391, 8.074, 9.893], [2.502, 4.734, 2.976], [1.448, 11.347, 7.347], [8.279, 4.786, 0.963], [13.515, 2.199, 8.78], [5.401, 0.176, 4.102], [0.874, 10.409, 3.926]], "Se": [[5.191, 12.682, 10.309], [12.831, 11.366, 4.766], [5.271, 5.303, 5.786], [1.359, 7.315, 9.799], [5.393, 13.453, 0.058], [4.515, 5.607, 9.615], [1.781, 11.053, 9.624], [8.568, 12.85, 8.845], [8.098, 11.983, 5.236], [8.369, 0.074, 12.208], [4.639, 6.108, 0.162], [4.781, 9.839, 0.946], [1.124, 9.189, 6.285], [4.35, 1.862, 11.79], [1.548, 8.224, 13.696], [9.983, 9.568, 3.067], [6.115, 8.624, 4.391], [11.483, 2.213, 10.044], [13.697, 10.904, 12.165], [12.956, 7.359, 4.266], [0.853, 11.777, 1.424], [11.826, 3.257, 13.967], [2.706, 7.197, 3.24]], "Te": [[8.787, 4.527, 10.35], [11.996, 13.647, 13.176], [9.472, 3.385, 2.939], [9.343, 6.005, 5.174], [1.322, 4.538, 12.506], [4.149, 1.818, 7.783], [12.853, 0.915, 6.5], [11.879, 11.297, 8.466], [12.501, 7.2, 12.134], [11.926, 0.349, 2.854], [9.954, 10.473, 11.689], [8.685, 12.256, 1.298], [5.731, 2.481, 2.973], [9.419, 8.406, 6.719], [8.007, 1.974, 6.663], [0.982, 0.683, 10.302], [6.802, 3.473, 13.394], [13.844, 4.03, 3.501], [1.417, 1.217, 0.41], [1.634, 0.538, 4.594], [3.826, 11.956, 6.543], [5.222, 8.988, 11.648], [5.965, 9.533, 8.322], [1.621, 5.192, 6.717], [12.24, 5.952, 8.274]]}}, "structure_relaxed_by_dft": {"cubic_cell_side_angstrom": 14.151, "positions_angstrom": {"As": [[8.34, 7.831, 13.968], [14.027, 8.566, 2.542], [3.37, 13.703, 2.86], [7.322, 6.854, 1.905], [6.841, 6.989, 12.145], [8.799, 7.121, 10.536], [11.367, 6.635, 1.35], [9.921, 5.832, 13.677]], "Ge": [[11.722, 4.325, 1.995], [7.095, 0.205, 9.939], [6.639, 2.787, 8.758], [6.092, 0.187, 6.559], [4.348, 2.294, 0.242], [7.017, 10.942, 10.556], [3.117, 7.013, 8.111], [10.505, 3.681, 8.492], [7.332, 12.113, 13.081], [12.657, 12.324, 1.255], [3.432, 7.887, 1.083], [3.456, 3.54, 5.66], [2.904, 6.854, 11.771], [11.987, 9.878, 1.671], [6.982, 4.257, 4.668], [7.27, 9.906, 5.99], [3.171, 11.564, 4.043], [7.493, 7.406, 8.455], [2.646, 2.96, 10.337], [9.565, 7.239, 2.894], [0.172, 1.517, 2.625], [11.936, 9.555, 13.234], [1.839, 10.797, 13.426], [6.228, 5.194, 8.114], [13.551, 12.615, 6.866], [5.21, 10.506, 3.163], [0.346, 4.768, 9.241], [10.62, 1.241, 0.571], [10.642, 12.953, 10.397], [6.853, 12.423, 3.126], [13.899, 9.695, 10.012], [7.617, 0.896, 0.29], [3.823, 13.657, 12.183], [2.91, 4.345, 0.481], [12.772, 9.059, 6.181], [13.862, 1.896, 12.575], [11.342, 8.106, 10.001], [2.406, 4.805, 2.973], [1.53, 11.344, 7.39], [8.266, 4.754, 1.045], [13.548, 2.255, 8.931], [5.424, 0.201, 4.055], [0.914, 10.378, 3.923]], "Se": [[5.168, 12.693, 10.251], [12.933, 11.334, 4.803], [5.131, 5.497, 5.931], [1.309, 7.324, 9.867], [5.463, 13.455, 14.118], [4.421, 5.475, 9.707], [1.865, 10.984, 9.662], [8.682, 12.827, 8.836], [8.087, 11.983, 5.19], [8.439, 0.124, 12.149], [4.622, 6.07, 0.157], [4.811, 9.841, 0.923], [1.187, 9.191, 6.28], [4.476, 1.899, 11.686], [1.573, 8.273, 13.753], [10.005, 9.57, 3.095], [6.022, 8.662, 4.422], [11.492, 2.119, 10.177], [13.735, 10.947, 12.251], [12.988, 7.385, 4.305], [0.886, 11.812, 1.466], [11.939, 3.268, 14.044], [2.72, 7.258, 3.254]], "Te": [[8.788, 4.495, 10.449], [12.12, 13.697, 13.195], [9.483, 3.392, 3.074], [9.653, 5.892, 5.191], [1.321, 4.506, 12.468], [4.188, 1.821, 7.732], [13.098, 1.034, 6.613], [11.99, 11.343, 8.498], [12.537, 7.23, 12.19], [11.961, 0.228, 2.887], [9.95, 10.508, 11.803], [8.734, 12.24, 1.251], [5.417, 2.6, 3.037], [9.359, 8.36, 6.753], [7.947, 2.269, 6.397], [0.997, 0.654, 10.384], [6.779, 3.473, 13.484], [13.846, 3.991, 3.513], [1.47, 1.141, 0.397], [1.701, 0.631, 4.57], [3.874, 12.023, 6.529], [5.255, 9.011, 11.555], [5.909, 9.557, 8.25], [1.467, 5.151, 6.802], [12.171, 5.974, 8.432]]}}, "run_times": ["melt and quench on a learned NEP in LAMMPS, and an anneal on PET-MAD-S 1.6, 6 runs (99 to 101 atoms): 895 to 1,108 s each on 4 vCPUs (AMD EPYC).", "r²SCAN+rVV10 relaxation in VASP, 6 runs (99 to 101 atoms): 705 to 2,129 s each on 16 vCPUs (AMD EPYC, Intel Xeon).", "r²SCAN response to a field in VASP, 2 runs (99 to 101 atoms): 2,669 to 2,919 s each on 16 vCPUs (AMD EPYC, Intel Xeon).", "r²SCAN+rVV10 force constants in VASP, 2 runs (99 to 101 atoms): 662 to 919 s each on 16 vCPUs (AMD EPYC).", "r²SCAN+rVV10 elastic constants in VASP, 6 runs (99 to 101 atoms): 764 to 1,498 s each on 16 vCPUs (AMD EPYC, Intel Xeon).", "HSE06 levels in VASP, 4 runs (99 to 101 atoms): 152 to 525 s each on 16 vCPUs (AMD EPYC, Intel Xeon).", "r²SCAN optical spectrum in VASP, 4 runs (99 to 101 atoms): 352 to 817 s each on 16 vCPUs (AMD EPYC, Intel Xeon).", "r²SCAN response to a field in VASP, with no result, 2 runs: 103 to 122 s each on 16 vCPUs (AMD EPYC)."]}